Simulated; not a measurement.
{"formula": "SrLa(BO3)2", "space_group": "C2/c", "property": "relaxed structure and formation energy", "method": {"name": "r²SCAN", "program": "dft", "known_error": "On oxides and halides in our tests, it missed measured formation enthalpies by 0.07 eV per atom and volumes by 1% on average. Its competing phases and elements may have used any of our builds. Put on one zero, their energies agreed within 0.13 meV per atom in nine of ten, but about one magnetic run in fifty ended in another state."}, "notes": ["The hull is built from a list of measured and predicted phases of these elements, in the same method. Most of those were relaxed by a learned potential and then loosely by DFT, which in a few left the potential's cell as it was.", "A label such as O1 counts that element's sites, in the structure's order.", "Our list of phases has no other structure of this formula, so none was compared.", "r²SCAN can give a metal moments that are too large, or that the real one lacks, and can choose the wrong order."], "caution": "Some of these results are doubtful; see the notes after them.", "values": {"formation_energy_eV_per_atom": -2.914, "energy_above_hull_meV_per_atom": 122, "cohesive_energy_eV_per_atom": 6.43, "band_gap_eV": 0.0, "states_at_fermi_level_per_eV_per_atom": 0.22, "unenhanced_sommerfeld_coefficient_mJ_per_K2_per_mol_of_atoms": 0.51, "density_g_per_cm3": 4.14, "volume_Å3_per_atom": 13.79, "magnetic_order": "antiferromagnetic", "kind_of_order_is_decided_in_this_method": false, "net_moment_μB_per_formula_unit": 0.0, "dimensions_of_bonding": 3, "is_polar": false, "nearest_neighbours_Å": {"B–O": 1.36, "La–O": 2.42, "Sr–O": 2.52}, "neighbours": {"Sr": "10 O (6 at 2.52 to 2.64 and 4 at 3.11 to 3.15 Å)", "La": "8 O (4 at 2.42, 2 at 2.59 and 2 at 2.68 Å)", "B": "3 O (1 at 1.36 and 2 at 1.37 Å)", "O1": "1 B at 1.37 Å, 2 La at 2.42 and 2.59 Å and 1 Sr at 2.63 Å", "O2": "1 B at 1.36 Å, 1 La at 2.42 Å and 1 Sr at 2.64 Å", "O3": "1 B at 1.37 Å, 2 Sr at 2.52 and 3.11 Å and 1 La at 2.68 Å"}, "shortest_distances_of_other_pairs_Å": {"Sr–B": 3.18}, "lowest_mixture_of_other_formulas": [{"formula": "LaBO3", "space_group": "Pnma", "share_of_atoms": 0.5, "formation_energy_eV_per_atom": -3.343, "structure_is_from": "the Materials Project"}, {"formula": "Sr3(BO3)2", "space_group": "R-3c", "share_of_atoms": 0.275, "formation_energy_eV_per_atom": -3.097, "structure_is_from": "the Materials Project"}, {"formula": "SrB2O4", "space_group": "P2_1/c", "share_of_atoms": 0.175, "formation_energy_eV_per_atom": -2.923, "structure_is_by_analogy": true}, {"formula": "O2", "space_group": "C2/m", "share_of_atoms": 0.05, "formation_energy_eV_per_atom": -0.028, "structure_is_from": "the Materials Project"}], "energy_above_that_mixture_meV_per_atom": 122}, "structure": {"cell": {"a": 8.882, "b": 9.694, "c": 6.86, "beta": 110.92}, "sites": [["Sr", "4e", 0, 0.1587, 0.25], ["La", "4e", 0, 0.6078, 0.25], ["B", "8f", 0.2458, 0.1041, 0.7236], ["O", "8f", 0.1027, 0.3852, 0.1282], ["O", "8f", 0.1525, 0.2175, 0.648], ["O", "8f", 0.1937, 0.0212, 0.1334]], "relaxed_in": "r²SCAN", "before_relaxation": {"source": "a calculated one from the Alexandria database", "space_group": "C2/c", "cell": {"a": 8.626, "b": 10.071, "c": 7.014, "beta": 109.95}, "sites": [["Sr", "4e", 0, 0.1709, 0.25], ["La", "4e", 0, 0.6154, 0.25], ["B", "8f", 0.2446, 0.0982, 0.7341], ["O", "8f", 0.1017, 0.3845, 0.1181], ["O", "8f", 0.1476, 0.2054, 0.6486], ["O", "8f", 0.203, 0.0288, 0.1632]]}}, "notes_on_the_results": {"notes": ["DFT reaches this structure both by itself and after a learned potential has taken the relaxation's first steps. No distortion of lower symmetry was looked for, except any that an order of spins or orbitals brings, so the crystal may be unstable against one.", "The states at the Fermi level are averaged over about 0.1 eV. Its bands overlap so little that this average may be what gives it most of them, so they and the Sommerfeld coefficient are only rough.", "Through its 10 O, Sr shares edges with 4 Sr, 5 La and 4 B, and corners with 2 La and 2 B. Through its 8 O, La shares edges with 5 Sr, 2 La and 2 B, and corners with 2 Sr and 4 B. Through its 3 O, B shares edges with 2 Sr and 1 La, and corners with 1 Sr and 2 La.", "The formation energy is relative to fcc Sr (ferromagnetic in r²SCAN, unlike the real metal; the moments lower that metal by about 8 meV per Sr atom), double hcp La, α-rhombohedral B and O₂ molecules.", "The SrB₂O₄ in the mixture lies 7 meV per atom below a measured form, which is in space group Pbcn (COD 2004652).", "The magnetic order is undecided, since the lowest states are too close to rank with confidence.", "Any gap is under 0.05 eV, as the valence and conduction bands touch or nearly do. The crystal's carriers and moments are those of holes in its anions' p bands. A functional without exact exchange spreads such holes too far, and so can a hybrid on the same symmetric structure. A real crystal would probably trap them, on single anions or in bonds between two, and not be a magnetic metal."]}, "run_times": {"relaxation_and_ground_state": ["The learned potential PET-MAD, first guess at the structure, which DFT may not use (20 atoms): 16 s on 4 vCPUs (Intel Xeon).", "r²SCAN single point, 3 runs (20 atoms): from 13 s (96 k-points, light settings) to 19 s (45 k-points, spin-polarised) on 4 vCPUs (AMD EPYC), summing to 47 s.", "r²SCAN single point, 13 runs (spin-polarised): from 9 s (20 atoms, 96 k-points, light settings) to 49 s (20 atoms, 324 k-points) on 16 vCPUs (AMD EPYC), summing to 4.3 min.", "r²SCAN relaxation, 3 runs (20 atoms, spin-polarised): from 16 s (60 k-points, 6 steps) to 59 s (160 k-points, 9 steps) on 16 vCPUs (AMD EPYC), summing to 1.9 min.", "r²SCAN single point with band energies, 3 runs (20 atoms, 324 k-points, spin-polarised): from 45 s (bands at 30 k-points) to 76 s (bands at 223 k-points) on 16 vCPUs (AMD EPYC), summing to 3.0 min.", "Together these used 2.5 vCPU-hours."]}}